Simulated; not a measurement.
{"formula": "Ni6Pt", "space_group": "C2/m", "property": "magnetic moments under pressure", "method": {"name": "r²SCAN, from cells of slightly less and more volume with the shape and atoms relaxed, at 0 K", "program": "dft", "known_error": "In our tests of r²SCAN on three strongly magnetic metals, the net moment's fall with pressure was within 12% of the measured one in two of them, but three times too small in YFe₂, and in 29 crystals whose d ln m/d ln V was 1 or more, another meta-GGA found no magnetic order in half, and typically differed by a factor of two in the rest."}, "notes": ["The values leave out spin–orbit coupling.", "The remaining notes are on the crystal's structure and ground state.", "r²SCAN can give a metal moments that are too large, or that the real one lacks, and can choose the wrong order."], "values": {"log_moment_slope_with_log_volume": 0.76, "hydrostatic_bulk_modulus_GPa": 214}, "structure": {"cell": {"a": 10.814, "b": 2.571, "c": 6.142, "beta": 111.22}, "sites": [["Ni", "4i", 0.1457, 0, 0.4353], ["Ni", "4i", 0.2795, 0, 0.8517], ["Ni", "4i", 0.4271, 0, 0.2952], ["Pt", "2a", 0, 0, 0]], "relaxed_in": "r²SCAN", "starting_structure": "a calculated one from the Alexandria database"}, "ground_state": {"method": "r²SCAN", "program": "dft", "energy_above_hull_meV_per_atom": 31, "magnetic_order": "ferromagnetic"}, "notes_on_the_results": {"notes": ["With 2% less and more volume (steps of 0.02 in ln V), and the shape and atoms relaxed, in the same magnetic order, the pressure changes by +4.52 and −4.04 GPa, which is a bulk modulus of 214 GPa. Each 1% of volume changes a by 0.39%, b by 0.30% and c by 0.32%, and the angles too.", "The integral of the spin density's size, which is 0.85 μB per atom, changes by −1.50% when squeezed and by +1.55% when stretched, so d ln m/d ln V is 0.76. The net moment changes by −0.060 and +0.064 μB per formula unit."]}, "run_times": {"this_property": ["r²SCAN relaxation in a fixed cell, 9 runs (7 atoms, 1,120 k-points, spin-polarised): from 33 s (1 step) to 61 s (3 steps) on 16 vCPUs (AMD EPYC), summing to 6.7 min."]}}